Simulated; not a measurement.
{"material": "amorphous Si₇₀N₁₉H₁₁ at 2.304 g/cm³", "nominal_atomic_percent": {"H": 11.0, "N": 19.0, "Si": 70.0}, "how_its_cells_were_made": "Learned potentials (NEPs) cooled 6 melts of about 107 atoms (starting temperature 3000 to 3600 K) at 6.6 to 29 K/ps, at the stated density. Of several coolings of each, the amorphous one of lowest energy was annealed by the learned potential PET-MAD. The amorphous ones were 6 from NEP89. VASP, in r²SCAN+rVV10 without spin, then relaxed each glass's atoms at 0 K. Springs hindered gas molecules from forming while it was hot. The density is an input. So fast a quench leaves far more dangling bonds than a real film has, and the composition may really crystallise or unmix.", "cell": "Number 1 of 6. One cell's values scatter about the glass's.", "atoms_in_the_cell": {"H": 12, "N": 20, "Si": 75}, "structure": {"method": "A learned potential's quench, last relaxed in r²SCAN+rVV10 by our DFT code.", "cubic_cell_side_angstrom": 12.002, "positions_angstrom": {"H": [[6.83, 10.68, 0.66], [6.39, 4.3, 7.83], [6.7, 8.55, 4.12], [9.15, 0.77, 7.62], [2.94, 7.08, 3.19], [10.37, 3.73, 10.84], [8.33, 3.45, 9.59], [0.34, 4.27, 9.82], [6.63, 2.4, 9.65], [9.61, 2.48, 1.68], [5.1, 6.75, 3.79], [7.23, 2.46, 6.47]], "N": [[0.74, 5.64, 7.69], [1.34, 6.99, 5.26], [0.23, 2.53, 4.53], [7.27, 2.12, 5.51], [5.7, 2.79, 9.79], [0.28, 6.96, 2.79], [10.78, 7.18, 6.78], [10.22, 4.93, 8.52], [1.31, 5.85, 0.42], [8.74, 5.76, 10.82], [8.81, 5.41, 6.13], [9.14, 3.6, 3.92], [8.4, 7.1, 8.3], [11.28, 4.4, 2.34], [10.6, 6.53, 0.67], [1.77, 4.75, 3.5], [11.41, 4.98, 5.16], [0.33, 2.92, 7.64], [8.4, 4.79, 1.48], [9.96, 2.64, 6.07]], "Si": [[0.19, 4.1, 3.85], [7.86, 8.06, 1.38], [2.75, 10.71, 3.72], [5.48, 4.31, 9.03], [1.24, 0.2, 8.64], [11.62, 2.14, 6.2], [4.5, 10.17, 0.31], [4.11, 11.75, 2.13], [11.53, 11.58, 10.15], [10.68, 1.04, 11.81], [9.28, 8.97, 10.67], [11.9, 5.82, 1.52], [6.63, 4.36, 1.43], [5.27, 4.02, 3.44], [9.78, 11.56, 1.43], [4.38, 1.18, 6.46], [8.92, 6.14, 0.5], [4.8, 1.79, 10.91], [5.31, 11.43, 10.42], [2.5, 0.26, 5.44], [2.63, 7.81, 6.11], [0.1, 6.21, 6.18], [2.48, 9.37, 11.34], [3.96, 9.39, 5.08], [8.36, 1.41, 11.48], [9.57, 6.17, 7.5], [8.83, 2.08, 4.8], [8.95, 10.17, 4.64], [0.48, 11.06, 3.43], [5.25, 10.94, 6.4], [5.49, 8.13, 1.25], [7.82, 6.6, 5.29], [11.85, 4.38, 8.42], [7.31, 7.96, 7.21], [1.57, 8.59, 7.98], [9.82, 4.27, 5.36], [2.51, 10.29, 9.15], [11.3, 10.01, 5.19], [6.44, 2.05, 0.75], [7.51, 10.22, 6.52], [8.23, 10.24, 0.33], [4.69, 10.13, 8.52], [0.38, 11.92, 6.48], [2.55, 1.67, 2.05], [9.61, 3.82, 2.31], [5.64, 5.75, 4.95], [11.08, 8.05, 11.91], [2.53, 2.75, 10.83], [6.25, 0.71, 2.74], [5.2, 7.8, 8.3], [8.83, 7.98, 3.55], [0.87, 10.93, 11.97], [1.2, 1.26, 3.87], [1.17, 1.32, 0.19], [3.04, 3.95, 2.52], [1.67, 6.49, 3.66], [8.0, 7.09, 9.99], [5.32, 8.33, 3.59], [10.27, 10.07, 8.88], [5.76, 6.43, 10.11], [11.36, 8.78, 7.2], [9.39, 4.42, 9.97], [4.18, 6.26, 6.76], [1.23, 7.17, 11.2], [11.43, 9.93, 1.61], [8.54, 0.12, 3.37], [7.57, 11.78, 10.17], [2.78, 4.82, 0.34], [5.0, 5.97, 0.28], [5.74, 2.01, 4.67], [1.77, 6.44, 8.9], [11.2, 8.22, 3.34], [3.31, 4.64, 8.24], [8.61, 11.48, 8.13], [1.97, 2.53, 8.37]]}}, "density": {"method": "It's an input.", "g_per_cm3": 2.3}, "pressure": {"method": "The static pressure at that density, in r²SCAN+rVV10 by our DFT code.", "known_error": "It was within 1.5 GPa of VASP's in 19 films. It depends on the quench, and isn't a prediction of a deposited film's stress.", "gpa": -0.9}, "thermal_conductivity": {"method": "Calculated by the harmonic theory of Allen and Feldman, in r²SCAN+rVV10 without spin, by our plane-wave PAW DFT code. That relaxed the cell's atoms again at its volume, to 0.003 eV/Å, and found its force constants by perturbation theory, at 500 eV and the k-point (¼, ¼, ¼). They were interpolated to 4×4×4 wavevectors. The long-ranged forces of the Born charges are left out in this cell, where the filled and empty levels at that k-point, which may be a defect's, lie within 0.5 eV, and the levels there are smeared by 0.05 eV. A mode's diffusivity sums its couplings to the others by the heat flux, and we gave that sum's delta function a Gaussian's standard deviation of 1.2 meV, which is four spacings of the lower half of the modes. The modes have Bose–Einstein statistics, and the structure is frozen at every temperature. Anharmonicity, the long free paths of sound waves, any electrons' heat and a film's interfaces are left out.", "known_error": "It failed its check, and can read far too low. For 17 films of silicon nitride, silicon and carbon at room temperature, it gave a median 0.7 of the measured value, and 0.4 to 1.0 for eight in ten. It told them apart no better than one constant does. Hydrogenated silicon came out at a third of the measured value, and a bulk diamond-like carbon at under a tenth. Three carbon films read 0.8 to 1.5 at room temperature, and 0.4 to 0.9 at 100 K.", "cautions": ["Some of these results are doubtful; see the notes after them."], "at_300_k_w_per_m_k": 0.679, "along_x_y_and_z_at_300_k_w_per_m_k": [0.703, 0.672, 0.661], "by_temperature_w_per_m_k": {"100 K": 0.384, "150 K": 0.519, "200 K": 0.599, "250 K": 0.648, "300 K": 0.679, "400 K": 0.714, "500 K": 0.732, "600 K": 0.743}, "notes_on_the_results": {"cautions": ["In this cell, halving or doubling the Gaussian changes the value at 100 K by 11%."]}}, "run_times": ["r²SCAN+rVV10 relaxation, perturbation theory and Allen–Feldman sums in our DFT code (107 atoms): 674 s on 16 vCPUs (AMD EPYC)."]}